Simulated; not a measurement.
{"material": "amorphous Hf₆₅Ta₃₅ oxide", "family": "amorphous high-κ oxides", "design": {"base": "Ta", "second": "Hf", "second_percent": 65, "third": null, "third_percent": 0, "fourth": null, "fourth_percent": 0, "nitrogen": 0}, "nominal_atomic_percent": {"Hf": 20.47, "O": 68.5, "Ta": 11.02}, "method": "One cell of this glass, which learned potentials quenched from the melt and DFT then relaxed. One cell's values scatter about the glass's. Springs kept the hot anions from pairing. So fast a quench leaves more disorder than a real glass has, and the composition may really crystallise or unmix. VASP then calculated the cells in r²SCAN+rVV10 at one k-point, without spin. A cell counts as relaxed if no force is over 0.15 eV/Å. A learned potential proposes how the ions follow a strain or a field, and directions in which it slides are pinned. That can leave one cell's modulus a fifth too high. The moduli are Voigt's averages, an upper bound. Neighbours are counted within 1.32 times the cation's usual distance to its three nearest anions, and their means are over the cations. The mean bond length averages each kind of bond's median. The formation energy is from the elements' crystals and molecules, whose runs had their own cutoff and k-meshes, with no correction. The electrons' responses are plain r²SCAN's. The spectrum is of independent electrons on a finer mesh, with the empty bands raised by HSE06's shift. Tauc's line is fitted where α is 30,000 to 200,000 per cm, and no gap is given where it ends well below the cells' lowest transitions. The index is at 633 nm, from ε∞ in a finite field, with that spectrum's dispersion.", "check_against_measurements": {"summary": "Against measurements on dense films and bulk glasses of oxides and oxynitrides, this method's mean error, and its root-mean-square error in a change, were: density 1% low and 5% (45 cases); Young's modulus 18% low and 21% (29 cases); index 1% high and 3% (34 cases); dielectric constant κ 3% low and 37% (76 cases); Tauc gap 13% low and 23% (31 cases, and 1 with no value). Over amorphous materials of all sorts, they were 1% high and 2% for 50 bond lengths, and 1% high and 13% for 53 coordination numbers. No formation energy or thermal conductivity was compared.", "properties": {"density": {"bar": "met", "least_change_taken_as_resolved": "12%"}, "Young's modulus": {"bar": "missed, with an error in a change of 21% (23% among films), against a bar of 11% and 64% for predicting no change", "least_change_taken_as_resolved": "26%"}, "refractive index": {"bar": "missed, with an error in a change of 4.1% among films, against a bar of 3.5% and 19% for predicting no change", "least_change_taken_as_resolved": "7%"}, "dielectric constant κ": {"bar": "missed, with an error in a change of 37% (45% among films), against a bar of 15% and 90% for predicting no change", "least_change_taken_as_resolved": "57%"}, "Tauc gap": {"bar": "missed, with an error in a change of 23%, against a bar of 9% and 39% for predicting no change", "least_change_taken_as_resolved": "26%"}, "mean bond length": {"bar": "missed, with an error in a change of 2.7% among films, against a bar of 2% and 22% for predicting no change", "least_change_taken_as_resolved": "4%"}, "mean coordination number": {"bar": "missed, with an error in a change of 13% (15% among films), against a bar of 10% and 69% for predicting no change", "least_change_taken_as_resolved": "17%"}}}, "atoms_in_the_cell": {"Hf": 20, "O": 70, "Ta": 12}, "density_g_per_cm3": 9.088, "youngs_modulus_gpa": 132.411, "mean_coordination": 6.5, "mean_bond_length_angstrom": 2.076, "formation_energy_ev_per_atom": -3.455, "static_dielectric_constant": 19.798, "refractive_index": 2.143, "tauc_gap_ev": 4.636, "bulk_modulus_gpa": 106.163, "shear_modulus_gpa": 51.238, "electronic_dielectric_constant": 4.434, "hse06_gap_between_levels_at_gamma_ev": 4.835, "failures": [], "structure_from_the_learned_potential": {"cubic_cell_side_angstrom": 10.792, "positions_angstrom": {"Hf": [[4.396, 9.429, 0.853], [8.98, 8.437, 2.019], [8.661, 8.966, 5.757], [4.886, 10.04, 6.44], [0.587, 6.279, 3.296], [8.342, 5.865, 4.47], [0.579, 7.389, 6.413], [10.327, 5.596, 0.332], [7.106, 0.354, 9.484], [7.935, 0.547, 3.613], [4.196, 5.68, 1.754], [5.996, 2.293, 6.785], [3.312, 6.847, 4.822], [0.607, 9.696, 3.994], [0.533, 3.953, 5.769], [9.878, 0.508, 0.63], [6.07, 6.248, 6.999], [7.61, 3.629, 0.251], [3.65, 8.046, 8.556], [9.039, 5.602, 8.087]], "O": [[1.622, 8.033, 4.602], [1.008, 7.059, 0.393], [9.191, 9.577, 3.823], [2.009, 1.638, 9.201], [0.955, 10.616, 10.536], [4.427, 5.899, 6.079], [0.472, 8.984, 8.512], [5.211, 3.946, 2.065], [4.331, 1.147, 5.872], [5.208, 8.838, 9.819], [0.014, 5.435, 7.162], [5.773, 0.459, 7.85], [8.802, 4.456, 9.722], [8.459, 9.917, 7.507], [8.313, 10.451, 1.722], [9.367, 7.619, 7.308], [2.67, 6.07, 2.961], [4.88, 7.293, 0.832], [5.278, 8.28, 7.322], [5.088, 3.581, 5.444], [3.749, 0.312, 1.789], [0.246, 2.221, 0.924], [3.192, 9.992, 7.703], [9.961, 2.832, 6.749], [2.75, 8.784, 1.891], [6.943, 1.964, 5.009], [0.375, 10.488, 2.087], [7.095, 7.393, 5.595], [9.071, 4.013, 1.498], [5.955, 4.1, 7.897], [1.5, 5.694, 5.172], [3.444, 4.917, 0.027], [7.59, 9.161, 9.731], [9.334, 1.801, 3.044], [6.399, 1.674, 2.542], [9.932, 7.072, 4.825], [7.635, 7.5, 3.308], [7.285, 6.683, 8.634], [7.642, 7.499, 0.779], [6.698, 9.889, 5.002], [4.304, 8.729, 4.903], [5.782, 9.333, 2.384], [10.065, 4.572, 4.148], [9.612, 6.4, 2.113], [3.364, 3.658, 8.69], [5.606, 2.884, 10.455], [2.187, 2.924, 6.209], [8.072, 1.714, 10.782], [1.141, 2.777, 3.922], [2.714, 9.051, 10.108], [4.011, 2.31, 3.391], [7.749, 1.847, 7.961], [0.468, 0.568, 7.439], [6.29, 5.311, 10.7], [9.682, 6.901, 9.62], [0.277, 8.201, 2.556], [3.063, 2.57, 0.833], [8.983, 0.515, 5.524], [0.754, 4.736, 1.893], [2.445, 7.383, 7.123], [9.923, 9.034, 0.226], [5.028, 6.66, 3.532], [7.915, 5.212, 6.402], [0.699, 4.376, 9.976], [4.766, 6.328, 8.873], [9.394, 0.182, 9.361], [10.692, 9.287, 5.877], [7.188, 4.5, 3.64], [5.554, 0.396, 0.113], [2.0, 0.231, 4.605]], "Ta": [[5.966, 8.302, 3.877], [4.735, 1.78, 1.339], [5.885, 3.2, 3.821], [4.897, 4.443, 9.484], [9.398, 8.799, 9.014], [9.416, 1.1, 7.238], [1.623, 10.631, 8.72], [2.165, 3.274, 10.136], [1.228, 8.893, 0.821], [2.813, 1.86, 4.797], [10.6, 3.136, 2.503], [6.423, 7.361, 10.254]]}}, "structure_relaxed_by_dft": {"cubic_cell_side_angstrom": 10.783, "positions_angstrom": {"Hf": [[4.383, 9.424, 0.87], [8.955, 8.415, 2.007], [8.653, 8.952, 5.744], [4.88, 10.038, 6.447], [0.612, 6.293, 3.274], [8.348, 5.859, 4.452], [0.572, 7.392, 6.411], [10.268, 5.592, 0.312], [7.114, 0.354, 9.488], [7.952, 0.535, 3.599], [4.248, 5.661, 1.754], [6.023, 2.289, 6.784], [3.299, 6.854, 4.816], [0.602, 9.696, 3.991], [0.55, 3.974, 5.76], [9.852, 0.546, 0.678], [6.033, 6.22, 6.98], [7.54, 3.654, 0.306], [3.634, 8.039, 8.541], [9.008, 5.593, 8.068]], "O": [[1.604, 8.025, 4.565], [0.964, 7.063, 0.371], [9.182, 9.561, 3.808], [2.12, 1.595, 9.312], [0.887, 10.6, 10.533], [4.378, 5.876, 6.077], [0.481, 8.977, 8.486], [5.3, 3.908, 2.02], [4.358, 1.165, 5.867], [5.175, 8.823, 9.807], [0.006, 5.453, 7.142], [5.803, 0.441, 7.841], [8.715, 4.5, 9.746], [8.502, 9.941, 7.481], [8.274, 10.413, 1.699], [9.323, 7.613, 7.295], [2.693, 6.049, 2.943], [4.853, 7.301, 0.834], [5.263, 8.256, 7.31], [5.191, 3.622, 5.459], [3.808, 0.299, 1.884], [0.337, 2.269, 0.854], [3.212, 9.982, 7.698], [9.965, 2.856, 6.739], [2.727, 8.793, 1.893], [6.976, 1.94, 4.997], [0.36, 10.497, 2.089], [7.074, 7.375, 5.575], [9.092, 4.004, 1.476], [5.912, 4.084, 7.902], [1.497, 5.703, 5.152], [3.38, 4.887, 0.088], [7.552, 9.115, 9.673], [9.372, 1.729, 2.879], [6.414, 1.639, 2.551], [9.932, 7.063, 4.814], [7.642, 7.484, 3.307], [7.235, 6.623, 8.618], [7.644, 7.443, 0.762], [6.722, 9.881, 4.994], [4.307, 8.726, 4.905], [5.797, 9.282, 2.368], [10.086, 4.549, 4.114], [9.615, 6.384, 2.124], [3.259, 3.65, 8.757], [5.582, 2.87, 10.424], [2.201, 2.943, 6.204], [8.042, 1.75, 0.01], [1.166, 2.773, 3.899], [2.694, 9.087, 10.096], [4.052, 2.374, 3.435], [7.758, 1.852, 7.952], [0.469, 0.611, 7.529], [6.196, 5.313, 10.717], [9.653, 6.899, 9.589], [0.257, 8.209, 2.539], [3.078, 2.557, 0.933], [9.042, 0.546, 5.477], [0.776, 4.739, 1.85], [2.456, 7.412, 7.059], [9.89, 9.025, 0.229], [5.038, 6.635, 3.535], [7.892, 5.198, 6.379], [0.649, 4.391, 9.937], [4.707, 6.308, 8.86], [9.331, 0.177, 9.402], [10.677, 9.288, 5.87], [7.248, 4.481, 3.578], [5.532, 0.382, 0.098], [1.998, 0.23, 4.622]], "Ta": [[5.968, 8.282, 3.892], [4.766, 1.767, 1.342], [5.93, 3.188, 3.822], [4.818, 4.418, 9.466], [9.406, 8.803, 9.005], [9.421, 1.11, 7.222], [1.666, 10.635, 8.766], [2.086, 3.265, 10.269], [1.198, 8.89, 0.816], [2.815, 1.869, 4.794], [10.623, 3.154, 2.48], [6.404, 7.354, 10.23]]}}, "run_times": ["melt and quench on the learned potential PET-MAD-S 1.6 (with VASP's single points, to correct its pressure), 4 runs (98 to 102 atoms): 7,473 to 9,599 s each on 4 vCPUs (AMD EPYC).", "r²SCAN+rVV10 relaxation in VASP, 6 runs (98 to 102 atoms): 290 to 548 s each on 16 vCPUs (AMD EPYC, Intel Xeon).", "r²SCAN response to a field in VASP, 4 runs (98 to 102 atoms): 936 to 1,709 s each on 16 vCPUs (AMD EPYC, Intel Xeon).", "r²SCAN+rVV10 force constants in VASP, 4 runs (98 to 102 atoms): 491 to 828 s each on 16 vCPUs (AMD EPYC, Intel Xeon).", "r²SCAN+rVV10 elastic constants in VASP, 6 runs (98 to 102 atoms): 798 to 1,495 s each on 16 vCPUs (AMD EPYC).", "HSE06 levels in VASP, 4 runs (98 to 102 atoms): 180 to 216 s each on 16 vCPUs (AMD EPYC, Intel Xeon).", "r²SCAN optical spectrum in VASP, 4 runs (98 to 102 atoms): 458 to 877 s each on 16 vCPUs (AMD EPYC, Intel Xeon).", "melt and quench on the learned potential PET-MAD-S 1.6, 2 runs (102 atoms): 5,418 to 5,987 s each on 4 vCPUs (Intel Xeon)."]}